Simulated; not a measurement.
{"formula": "RhF3", "space_group": "R-3c", "property": "point defect", "of": {"defect": "interstitial H"}, "method": {"name": "HSE06 supercell at one k-point, with the atoms held where r²SCAN left them after a search in PBEsol, and corrected for its size, with a higher spin's energy counted from its closed shell's by a second code", "program": "VASP 6.6.1, with our DFT code for the band gap and the permittivities, our DFT code for the energy of a higher spin against its closed shell, and pydefect 0.10.1 for the correction", "known_error": "This sort of defect wasn't checked systematically, but donors' levels deeper than 0.1 eV were 0.3 eV from measured ones on average, and anion vacancies' 0.5 eV. None of those checks against measurement had a state whose energy was counted from its closed shell's by a second code, as one is here."}, "notes": ["Charges from +1 to −1 were calculated, in a supercell of 64 atoms whose images lie 9.8 Å apart. There, at one mean-value k-point, away from Γ, VASP relaxed eleven defect structures with PBEsol, and then, with r²SCAN, the best at each charge that the defect held. A relaxation stops, often at its first step in the second functional, once it is predicted to gain under 4 meV more in the first or 8 meV in the second, and that gain is counted. One that runs out of steps may have up to 50 meV left. The size correction (after Kumagai and Oba) uses a static permittivity of 6.4 to 7.3 by axis.", "The remaining notes are on the crystal's structure and ground state.", "In our tests on compounds of Rh, Ir, Pd, Pt or Au with oxygen or a halogen, the gap in r²SCAN was typically 30 to 50% narrower than HSE06's, which may itself be too wide."], "caution": "Some of these results are doubtful; see the notes after them.", "structure": {"cell": {"a": 4.884, "c": 13.603}, "sites": [["Rh", "6b", 0, 0, 0], ["F", "18e", 0.3344, 0, 0.25]], "relaxed_in": "r²SCAN", "starting_structure": "a measured one from the Crystallography Open Database"}, "values": {"host_band_gap_eV": 3.15, "stable_charges": [1, 0, -1], "transition_levels": [{"charges": "+1/0", "above_valence_band_eV": 2.36, "below_conduction_band_eV": 0.79}, {"charges": "0/-1", "above_valence_band_eV": 2.53, "below_conduction_band_eV": 0.62}]}, "ground_state": {"method": "r²SCAN", "program": "our DFT code", "energy_above_hull_meV_per_atom": 0, "magnetic_order": "none"}, "notes_on_the_results": {"notes": ["VASP then ran HSE06 on three of the defect's structures and on the perfect cell, with the atoms held. Those are the states that were stable in r²SCAN or might become so, and the hybrid hasn't tested any other charge. The valence-band top is the perfect cell's highest level, moved by r²SCAN's step from its k-point to the true top, and the gap of 3.1 eV is HSE06's by our DFT code.", "As the Fermi level rises through the gap, the defect's charge goes from +1 to 0, then −1. (+1/0) lies 2.36 eV above the valence-band top and 0.79 eV below the conduction-band bottom. (0/−1) lies 2.53 eV above the valence-band top and 0.62 eV below the conduction-band bottom.", "At a charge of +1, it has 2 F at 1.15 Å. At a charge of 0, with one unpaired electron and 87% of the atoms' spin on four Rh, it has 2 F at 1.16 Å. At a charge of −1, with two unpaired electrons and 79% of the atoms' spin on two Rh, it has 2 F at 1.12 to 1.18 Å.", "Where a closed shell's last filled and first empty orbitals lay close in energy and were at least partly localised, our DFT code relaxed it in r²SCAN both without spin and as a triplet. For the charge of −1, where they lay 0.63 eV apart, the triplet was then relaxed in VASP too, and there it lies 0.53 eV lower than the closed shell, and so takes its place. Our DFT code then ran HSE06 on both spins, each held at its own structure in r²SCAN. The higher spin's energy is VASP's for the closed shell plus our DFT code's difference, and its atoms' spins are our DFT code's, by Hirshfeld's partition. In HSE06 the triplet at −1 is 0.56 eV lower than the closed shell, and takes its place. No state with opposed spins and no net moment was sought.", "At a charge of −1, HSE06 leaves a force of 1.0 eV/Å, net of any in the perfect cell, on an atom, so that state might gain up to some tenths of an eV by relaxing.", "Each charge's spin was chosen at a k-point that splits degenerate levels, and in PBEsol unless another came close there or a triplet was run as above, so a higher one may be the true one. Only the nearest neighbours are listed, so longer bonds may be left out.", "The charge 0 is stable by only 0.08 eV, which is within this method's error, so it may not be stable at all. In such a compound of Rh, HSE06's gap may be too wide as well as too narrow, and the levels' depths err with it."]}, "run_times": {"this_property": ["Our DFT code, r²SCAN single point (8 atoms, 100 k-points): 7 s on 4 vCPUs (AMD EPYC).", "Our DFT code, HSE06 single point with band energies (8 atoms, 196 k-points, bands at 3 k-points): 42 s on 16 vCPUs (AMD EPYC).", "Our DFT code, r²SCAN single point with band energies (8 atoms, 6×6×6 k-mesh, bands at 4 k-points): 7 s on 4 vCPUs (AMD EPYC).", "Our DFT code, r²SCAN DFPT Γ-point phonons, permittivity and Born charges with their ground state (8 atoms, 196 k-points, further k-points of its own for the field's response): 19 s on 16 vCPUs (AMD EPYC).", "pydefect, finite-size charge corrections, 16 runs: 2 to 3 s each on 4 vCPUs, summing to 34 s.", "Our DFT code, r²SCAN relaxation of a supercell's atoms, to compare its spins, 2 runs (65 atoms, 1 k-point): 47 s (3 steps) and 14 min (spin-polarised, 19 steps) on 4 vCPUs (Intel Xeon).", "Our DFT code, HSE06 single point of a supercell, to compare its spins, 2 runs (65 atoms, 1 k-point): 3.0 min and 3.8 min (spin-polarised) on 4 vCPUs (Intel Xeon).", "Its runs, timed or not, include those on the perfect crystal, and the semilocal search for the defect's structures."]}}